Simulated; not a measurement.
{"formula": "Cu2ScCrO4", "space_group": "P-3m1", "property": "phonon spectrum", "method": {"name": "harmonic phonons by finite displacements in r²SCAN+U", "program": "The DFT code for the forces and phonopy 4.13 for the interpolation, with our own scripts for the force constants and sums", "known_error": "In our tests of r²SCAN on magnetic insulators, mostly with a U, the highest optical frequency at Γ, without any longitudinal shift, was typically 1% from the measured one and at worst 35% (17 crystals), and the entropy, which lacks the spins' part, up to 22% too low (4)."}, "notes": ["The force constants are from frozen waves at 8 distinct wavevectors, on a superlattice that is at least 12 Å across.", "The LO–TO splitting is from Born charges and ε∞ found by perturbation theory with PBEsol+U, on the crystal as relaxed in PBEsol+U, with a U of 2.8 eV on Cr, so the longitudinal modes and the highest frequency are less sure than the rest.", "The sums over the modes are given whether or not the crystal survives to each temperature, and leave out anharmonicity, thermal expansion and the spins' part.", "An instability between the calculated wavevectors could be missed, as could a weak one to a uniform strain.", "The Debye temperature is that of a Debye spectrum with the same mean frequency, and can lie far from the usual one, which rests on the sound waves.", "The dispersion's lines are in the reciprocal axes of the conventional cell, and run from Γ up to the wave that doubles the primitive cell. A point with * is interpolated, which is least sure for the lowest branches, and can make a real mode imaginary. At ζ = 0 the longitudinal modes have their shift for that direction.", "The remaining notes are on the crystal's structure and ground state.", "r²SCAN binds monovalent Cu in oxides too weakly against divalent Cu and the metal, by about 0.1 eV for each Cu atom in our test against measurement. So it makes Cu₂O unstable against CuO and Cu, though the real one is stable.", "In our tests on oxides, the gap in r²SCAN with a U missed measured ones by 0.5 eV on average, and was about as often too wide as too narrow.", "r²SCAN+U can choose the wrong magnetic order, or give one to a crystal that really has none."], "caution": "The crystal's structure or ground state is in some doubt; see the notes after the results.", "values": {"has_imaginary_modes": false, "highest_frequency_cm-1": 759, "optical_frequencies_at_gamma_cm-1": [54, 54, 109, 109, 142, 142, 242, 265, 366, 378, 378, 412, 412, 450, 450, 453, 453, 657, 700, 709, 747], "frequencies_at_zone_boundary_cm-1": {"A": [32, 32, 33, 33, 128, 128, 129, 129, 133, 135, 334, 349, 378, 378, 412, 412, 449, 449, 454, 454, 699, 706, 745, 759], "M": [56, 69, 99, 101, 121, 207, 219, 221, 249, 261, 377, 395, 404, 419, 419, 451, 459, 481, 494, 525, 624, 627, 662, 674], "L": [60, 62, 99, 101, 125, 204, 220, 222, 249, 262, 377, 399, 400, 418, 419, 451, 459, 479, 496, 526, 619, 634, 658, 676]}, "dispersion_cm-1": {"(ζ, 0, 0)": {"ζ = 0": [0, 0, 0, 54, 54, 109, 109, 142, 143, 242, 265, 366, 378, 406, 412, 412, 450, 450, 453, 566, 657, 700, 709, 747], "ζ = 1/8*": [37, 58, 82, 98, 102, 108, 137, 151, 180, 249, 258, 352, 381, 411, 414, 448, 448, 451, 466, 570, 652, 677, 692, 736], "ζ = 1/4": [80, 84, 88, 89, 105, 161, 184, 204, 237, 271, 304, 319, 389, 408, 416, 437, 440, 451, 526, 570, 628, 654, 673, 712], "ζ = 3/8*": [65, 77, 97, 102, 116, 206, 210, 217, 227, 280, 348, 394, 397, 406, 425, 428, 442, 451, 522, 555, 619, 644, 658, 687], "ζ = 1/2": [56, 69, 99, 101, 121, 207, 219, 221, 249, 261, 377, 395, 404, 419, 419, 451, 459, 481, 494, 525, 624, 627, 662, 674]}, "(ζ, ζ, 0)": {"ζ = 0": [0, 0, 0, 54, 54, 109, 109, 142, 143, 242, 265, 366, 378, 406, 412, 412, 450, 450, 453, 566, 657, 700, 709, 747], "ζ = 1/6*": [79, 88, 91, 93, 103, 196, 209, 210, 229, 292, 303, 326, 400, 413, 416, 430, 441, 456, 529, 568, 618, 652, 664, 703], "ζ = 1/4": [64, 78, 89, 94, 115, 203, 217, 259, 281, 296, 364, 393, 401, 413, 425, 430, 445, 456, 520, 545, 611, 633, 653, 676], "ζ = 1/3*": [62, 81, 81, 83, 107, 216, 216, 238, 352, 352, 376, 378, 378, 408, 436, 436, 451, 451, 519, 534, 616, 616, 659, 659], "ζ = 1/2": [56, 69, 99, 101, 121, 207, 219, 221, 249, 261, 377, 395, 404, 419, 419, 451, 459, 481, 494, 525, 624, 627, 662, 674]}, "(0, 0, ζ)": {"ζ = 0": [0, 0, 0, 54, 54, 109, 109, 142, 142, 242, 265, 374, 378, 378, 412, 412, 450, 450, 453, 453, 700, 703, 747, 747], "ζ = 1/8*": [8, 8, 35, 52, 52, 111, 111, 141, 141, 224, 282, 372, 378, 378, 412, 412, 450, 450, 453, 453, 699, 703, 744, 751], "ζ = 1/4*": [16, 16, 47, 47, 69, 116, 116, 139, 139, 196, 303, 366, 378, 378, 412, 412, 450, 450, 453, 453, 699, 705, 744, 755], "ζ = 3/8*": [25, 25, 40, 40, 102, 122, 122, 134, 134, 165, 322, 357, 378, 378, 412, 412, 450, 450, 454, 454, 699, 706, 745, 758], "ζ = 1/2": [32, 32, 33, 33, 128, 128, 129, 129, 133, 135, 334, 349, 378, 378, 412, 412, 449, 449, 454, 454, 699, 706, 745, 759]}}, "density_of_states": {"bin_width_cm-1": 40, "percent_of_modes": [0, 7, 12, 3, 4, 7, 6, 4, 3, 6, 14, 9, 2, 5, 1, 6, 7, 3, 1]}, "mean_frequency_cm-1": 355, "mean_frequency_by_element_cm-1": {"Cu": 159, "Sc": 294, "Cr": 300, "O": 483}, "debye_temperature_of_the_mean_frequency_K": 682, "widest_gap_cm-1": 39, "branch_groups": [{"branches": 20, "range_cm-1": [0, 572], "kinetic_energy_percent": {"O": 42, "Cu": 28, "Cr": 15, "Sc": 15}}, {"branches": 4, "range_cm-1": [611, 759], "kinetic_energy_percent": {"O": 90}}], "zero_point_energy_meV_per_atom": 66.1, "vibrational_free_energy_meV_per_atom": {"50 K": 66, "100 K": 64, "200 K": 54, "298 K": 37, "600 K": -52, "1000 K": -225}, "vibrational_entropy_J_per_K_mol_atoms": {"50 K": 1.8, "100 K": 5.7, "200 K": 13.5, "298 K": 20.3, "600 K": 35.2, "1000 K": 47.4}, "isochoric_heat_capacity_J_per_K_mol_atoms": {"50 K": 3.6, "100 K": 7.9, "200 K": 15.0, "298 K": 19.0, "600 K": 23.1, "1000 K": 24.3}, "isochoric_specific_heat_at_298_K_J_per_g_K": 0.529, "mean_on_site_force_constant_N_per_m": {"Cu": 171, "Sc": 283, "Cr": 316, "O": 239}, "rms_displacement_along_one_axis_at_298_K_Å": {"Cu": 0.111, "Sc": 0.075, "Cr": 0.061, "O": 0.073}, "rms_displacement_along_one_axis_at_0_K_Å": {"Cu": 0.05, "Sc": 0.042, "Cr": 0.036, "O": 0.051}, "rms_displacement_by_axis_at_298_K_Å": {"Cu": {"c": 0.062, "perpendicular to c": 0.129}, "Sc": {"c": 0.098, "perpendicular to c": 0.06}, "Cr": {"c": 0.064, "perpendicular to c": 0.059}, "O": {"c": 0.066, "perpendicular to c": 0.076}}}, "structure": {"cell": {"a": 3.106, "c": 11.336}, "sites": [["Cu", "2d", "1/3", "2/3", 0.255], ["Sc", "1a", 0, 0, 0], ["Cr", "1b", 0, 0, 0.5], ["O", "2d", "1/3", "2/3", 0.0938], ["O", "2d", "1/3", "2/3", 0.4162]], "relaxed_in": "r²SCAN+U (U = 1 eV on Cr)", "starting_structure": "a calculated one from the Open Quantum Materials Database"}, "ground_state": {"method": "r²SCAN+U", "program": "dft", "energy_above_hull_meV_per_atom": 32, "magnetic_order": "ferromagnetic", "kind_of_order_is_decided_in_this_method": false}, "notes_on_the_results": {"notes": ["The optical frequencies at Γ are without the shift of the longitudinal modes, which takes none above the highest.", "The zone's boundary is listed only where a wave doubles the cell. The softest mode there has 43% of its kinetic energy on Cr, 32% on Cu and 25% on O, and moves the atoms mostly perpendicular to c.", "The forces are those of its calculated ferromagnetic order at 0 K.", "The remaining notes are on the crystal's structure and ground state.", "The magnetic order is undecided, since the lowest states are too close to rank with confidence.", "The gap depends on the order: in r²SCAN+U and on the same k-points, another state, with opposed spins and no net moment, has a gap that is 0.06 eV wider."]}, "run_times": {"this_property": ["r²SCAN+U single point (8 atoms, 288 k-points, spin-polarised): 13 s on 4 vCPUs (Intel Xeon).", "r²SCAN+U single point, 61 runs (spin-polarised): from 9 s (8 atoms, 288 k-points) to 3.8 min (32 atoms, 72 k-points) on 16 vCPUs, summing to 60 min.", "PBEsol+U single point, 2 runs (8 atoms, spin-polarised): 6 s (144 k-points) and 9 s (576 k-points) on 4 vCPUs (Intel Xeon).", "PBEsol+U relaxation (8 atoms, 144 k-points, spin-polarised, 5 steps): 8 s on 4 vCPUs (Intel Xeon).", "PBEsol+U single point with band energies, 3 runs (8 atoms, 576 k-points, spin-polarised): from 13 s (bands at 97 k-points) to 14 s (bands at 105 k-points) on 4 vCPUs (Intel Xeon), summing to 40 s.", "PBEsol+U DFPT permittivity and Born charges with their ground state (8 atoms, 225 k-points, further k-points of its own for the field's response, spin-polarised): 17 s on 16 vCPUs (Intel Xeon).", "phonopy, phonon spectrum and thermal properties from given force constants (8 atoms): 3 s on 4 vCPUs (Intel Xeon).", "phonopy, phonon density of states from given force constants (8 atoms): 2 s on 4 vCPUs (Intel Xeon).", "phonopy, phonon dispersion from given force constants (8 atoms): 1 s on 4 vCPUs (Intel Xeon).", "Together these used 16 vCPU-hours."]}}